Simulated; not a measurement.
{"molecule": "WO2H", "what": "How hydridodioxotungsten ionises, takes up an electron and breaks into ions, in the gas", "formula": "HO2W", "about": "Each species is calculated as one molecule in vacuum, in its lowest form found. Molecules are chosen to fill series, and some have never been made.", "series": ["The ions of MO2H, in the gas", "The ions of WO2X, in the gas", "The ions of WOₙH, in the gas", "The ions of WO2Hₙ, in the gas", "Ions by the loss of O from MO2H, in the gas", "Ions by the loss of O from WO2X, in the gas", "Ions by the loss of O from WO2Hₙ, in the gas", "Ions by the loss of H from MO2H, in the gas", "Ions by the loss of X from WO2X, in the gas", "Ions by the loss of H from WOₙH, in the gas"], "method": {"program": "PySCF 2.15.1, with density fitting. Our own code converges most of its orbitals, by direct minimisation, moves the atoms, and does some of its sums in a faster order.", "structures": "Relaxed in ωB97X-D3(BJ) and def2-TZVP (def2-SVP on C and H past 12 atoms), with core potentials beyond Kr, and with diffuse s and p functions for an anion. Differences of its forces gave the harmonic vibrations. Hirshfeld's charges and spins rest on spherical, spin-restricted Hartree–Fock atoms in their ground configurations, with fractional fillings.", "search": "A neutral's shapes, conformers and spins were searched with the learned potential OrbMol-v2, and then with DFT. Each ion was relaxed in its likely spins, first in def2-SVP, from the neutral's structure, from forms that the potential proposed and, with up to 8 atoms, from stretched and bent ones. It's the lowest form that any start reached, even if its bonds changed. Other isomers weren't searched for, and may lie lower.", "energies": "Differences of single points on those structures, with all electrons and scalar relativity (X2C), in x2c-TZVPPall with diffuse s, p and d functions (on H, x2c-TZVPall with a diffuse s). Each electronic state is the lowest found in ωB97X-D3(BJ), and the other methods start from it. Open shells are unrestricted, and so is a singlet where that was found to lower it. The main method is ωB97M-V, whose VV10 term is added after convergence, and B2GP-PLYP is a double hybrid. Each species has the spin that is lowest in ωB97M-V, unless all three other functionals put another lower. PBE0, and r²SCAN more so, tend to spread a hole or an extra electron too widely, which makes such ions too stable. An anion counts only if it holds its electron, in ωB97M-V and at its own structure, since the energy of one that doesn't depends on the basis.", "CCSD(T)": "On BHandHLYP's determinant of the same state, in x2c-QZVPPall with diffuse s to f functions (on H, x2c-TZVPPall with diffuse s and p). The empty orbitals are cut to the natural ones with fillings over about 10⁻⁴, and MP2 adds the rest. The valence is correlated, with the outer core of groups 1 to 12 and the filled d shell of groups 13 and 14. It isn't extrapolated to a complete basis.", "shared_terms": "Every method's value includes the same spin–orbit shift, from two-component X2C with Boettger's screening, in a split-valence basis, with 30% exact and 70% non-collinear Slater exchange, whose spin part is scaled where a transition metal's spin would otherwise change. In tests that scaling itself lowered a state by up to 0.14 eV (2% of an ionisation energy), and which states had it isn't recorded. The shift can also miss much of a degenerate level's lowering, which matters most in small radicals of heavy metals. Adiabatic values and thresholds are for 0 K, with the same unscaled zero-point energies. Vertical ones have none. An affinity is positive where the anion lies below the neutral.", "neutrals_whose_search_was_refined_in_PBE0-D3(BJ)_in_dft": ["WO2H", "WO2"]}, "checks_against_measurements": ["On 24 measured vertical ionisation energies of transition metals' compounds (d⁰ and d¹⁰ halides and oxides, metallocenes and two carbonyls), ωB97M-V is off by a mean of 0.22 eV (2.3%), which passes the limit of 5% that was set beforehand, as do its trends. It had no case like this one, so this counts as unchecked.", "On 23 measured adiabatic ionisation energies of transition metals' compounds (small oxides, carbonyls, Cp compounds and three monofluorides), ωB97M-V is off by a mean of 0.22 eV (2.9%), which passes the limit of 5% that was set beforehand, as do its trends. It had no case like this one, so this counts as unchecked.", "On 36 measured adiabatic electron affinities of transition metals' compounds (mostly oxides and carbonyls, with only two halides), ωB97M-V is off by a mean of 0.20 eV (9.8%), which passes the limit of 12% that was set beforehand, as do its trends. It had no case like this one, so this counts as unchecked.", "On 14 measured vertical detachment energies (two thirds of them of metal halides' closed-shell anions), ωB97M-V is off by a mean of 0.13 eV (2.7%), but that is too few to judge. It gave no value for 1 more. Its mean signed error is -2.0%, and its largest is 0.22 eV. Its differences between related molecules are 17% off, and 5 of the 5 that are clearly not zero have the right sign. The other methods' mean errors are PBE0-D3(BJ) 11.1% on 14, r²SCAN-D4 15.0% on 14, B2GP-PLYP-D3(BJ) 5.4% on 14, CCSD(T) 1.2% on 14.", "On 16 measured thresholds of dissociative ionisation (of halomethanes, three hydrides and three carbonyls), ωB97M-V is off by a mean of 0.25 eV (2.1%), which passes the limit of 3% that was set beforehand, as do its trends. It had no case like this one, so this counts as unchecked.", "Vertical affinities and the other thresholds have no check of their own."], "check_of_the_search": "120 of these molecules, of up to 25 atoms, were drawn at random and calculated again from other starts, with twice the search. Of 63 main-group ones, 59 kept their ionisation energies and adiabatic affinity within 0.05 eV (about 0.5% of an ionisation energy), and in 1 a value changed by over 0.2 eV or only one search found the ion. Of 57 with a transition metal, 54 kept their ionisation energies and adiabatic affinity within 0.05 eV (about 0.5% of an ionisation energy), and in none a value changed by over 0.2 eV or only one search found the ion.", "check_in_a_second_code": "Psi4 1.11 repeated ωB97M-V's single points for 56 small molecules drawn at random, from its own first guess and with no search for the electronic state. Of 99 adiabatic ionisation energies and affinities, 88 agree within 0.02 eV (about 0.2% of an ionisation energy, or 1% of an affinity), and 9 differ by over 0.1 eV. In 8 of those Psi4's total energies are the higher, as they would be if it stopped in a higher state. The median difference is 0.3 meV. ", "doubts": ["Some of these results are doubtful; see the notes after them."], "ionisation": {"vertical_ionisation_energy": {"eV": {"ωB97M-V": 9.58, "PBE0-D3(BJ)": 9.56, "r²SCAN-D4": 9.54, "B2GP-PLYP-D3(BJ)": 9.23, "CCSD(T)": 9.3}, "agreement": "They agree on its sign, and span 0.35 eV (4% of ωB97M-V's).", "of_which_eV": {"spin–orbit": 0.04}}, "adiabatic_ionisation_energy": {"eV": {"ωB97M-V": 9.09, "PBE0-D3(BJ)": 9.02, "r²SCAN-D4": 9.02, "B2GP-PLYP-D3(BJ)": 8.77, "CCSD(T)": 8.86}, "agreement": "They agree on its sign, and span 0.32 eV (4% of ωB97M-V's).", "of_which_eV": {"zero-point": 0.04, "spin–orbit": 0.02}}, "the_ion's_relaxation_from_the_neutral's_structure_in_ωB97M-V_eV": -0.5, "the_orbital_that_is_emptied_in_ωB97M-V": {"percent_on": {"W 5d": 56, "W 6s": 21, "O 2p": 15, "beyond the free atoms' filled and partly filled shells": 6}, "rms_radius_Å": 1.4, "without_that_electron_it_is_a": "singlet"}}, "attachment": {"vertical_electron_affinity": {"eV": {"ωB97M-V": 1.89, "PBE0-D3(BJ)": 1.81, "r²SCAN-D4": 1.79, "B2GP-PLYP-D3(BJ)": 1.67, "CCSD(T)": 1.78}, "agreement": "They agree on its sign, and span 0.22 eV (12% of ωB97M-V's).", "of_which_eV": {"spin–orbit": 0.15}}, "adiabatic_electron_affinity": {"eV": {"ωB97M-V": 2.2, "PBE0-D3(BJ)": 2.05, "r²SCAN-D4": 2.05, "B2GP-PLYP-D3(BJ)": 1.95, "CCSD(T)": 2.09}, "agreement": "They agree on its sign, and span 0.25 eV (11% of ωB97M-V's).", "of_which_eV": {"zero-point": 0.06, "spin–orbit": 0.09}}, "anion's_vertical_detachment_energy": {"eV": {"ωB97M-V": 2.6, "PBE0-D3(BJ)": 2.5, "r²SCAN-D4": 2.51, "B2GP-PLYP-D3(BJ)": 2.38, "CCSD(T)": 2.43}, "agreement": "They agree on its sign, and span 0.22 eV (8% of ωB97M-V's).", "of_which_eV": {"spin–orbit": 0.13}}, "the_ion's_relaxation_from_the_neutral's_structure_in_ωB97M-V_eV": -0.31, "the_extra_electron's_orbital_in_the_relaxed_anion_in_ωB97M-V": {"percent_on": {"W 5d": 67, "W 6s": 25, "O 2p": 6}, "rms_radius_Å": 1.5, "note": "One of the two states is a broken-symmetry singlet, which can make this orbital too local.", "without_that_electron_it_is_a": "doublet"}}, "breaking": {"a_threshold_is": "The least energy that an electron has to bring, for two parts at rest in their lowest forms. An ion can appear later than that, since no barrier or rate of breaking is calculated, and attachment happens only at the molecule's resonances, which aren't calculated either. A negative threshold means that the step gives out energy. To break a bond into neutrals or an ion pair, an electron usually has to excite the molecule first, which can take several eV more than the energy given. Only the breaks that are listed were calculated, and another, such as one within a ligand or the loss of H2 or HX, may need less.", "breaks": [{"parts": [{"species": "W(O)H", "name": "hydridooxotungsten", "spins": {"W(O)H": "quartet", "W(O)H⁺": "triplet", "W(O)H⁻": "triplet"}, "in_ωB97M-V_eV": {"adiabatic ionisation energy": 7.93, "adiabatic electron affinity": 1.48}}, {"species": "O", "name": "oxygen atom", "spins": {"O": "triplet", "O⁺": "quartet", "O⁻": "doublet"}, "in_ωB97M-V_eV": {"adiabatic ionisation energy": 13.79, "adiabatic electron affinity": 1.47}}], "thresholds": [{"bond dissociation energy at 0 K": "WO2H → W(O)H + O", "eV": {"ωB97M-V": 7.22, "PBE0-D3(BJ)": 7.17, "r²SCAN-D4": 7.57, "B2GP-PLYP-D3(BJ)": 7.57, "CCSD(T)": 7.38}, "agreement": "They agree on its sign, and span 0.40 eV (6% of ωB97M-V's).", "of_which_eV": {"zero-point": -0.13, "spin–orbit": 0.05}}, {"dissociative ionisation": "e⁻ + WO2H → W(O)H⁺ + O + 2 e⁻", "eV": {"ωB97M-V": 15.15, "PBE0-D3(BJ)": 15.1, "r²SCAN-D4": 15.5, "B2GP-PLYP-D3(BJ)": 15.32, "CCSD(T)": 15.19}, "agreement": "They agree on its sign, and span 0.40 eV (3% of ωB97M-V's).", "of_which_eV": {"zero-point": -0.1, "spin–orbit": 0.06}, "dissociation_energy_of_WO2H⁺_into_these_in_ωB97M-V_eV": 6.06}, {"dissociative ionisation": "e⁻ + WO2H → W(O)H + O⁺ + 2 e⁻", "eV": {"ωB97M-V": 21.0, "PBE0-D3(BJ)": 21.0, "r²SCAN-D4": 21.26, "B2GP-PLYP-D3(BJ)": 21.22, "CCSD(T)": 20.88}, "agreement": "They agree on its sign, and span 0.38 eV (2% of ωB97M-V's).", "of_which_eV": {"zero-point": -0.13, "spin–orbit": 0.05}, "dissociation_energy_of_WO2H⁺_into_these_in_ωB97M-V_eV": 11.92}, {"dissociative attachment": "e⁻ + WO2H → W(O)H⁻ + O", "eV": {"ωB97M-V": 5.74, "PBE0-D3(BJ)": 5.87, "r²SCAN-D4": 6.3, "B2GP-PLYP-D3(BJ)": 6.19, "CCSD(T)": 5.86}, "agreement": "They agree on its sign, and span 0.56 eV (10% of ωB97M-V's).", "of_which_eV": {"zero-point": -0.15, "spin–orbit": -0.09}, "dissociation_energy_of_WO2H⁻_into_these_in_ωB97M-V_eV": 7.94}, {"dissociative attachment": "e⁻ + WO2H → W(O)H + O⁻", "eV": {"ωB97M-V": 5.75, "PBE0-D3(BJ)": 5.8, "r²SCAN-D4": 6.08, "B2GP-PLYP-D3(BJ)": 6.2, "CCSD(T)": 5.98}, "agreement": "They agree on its sign, and span 0.45 eV (8% of ωB97M-V's).", "of_which_eV": {"zero-point": -0.13, "spin–orbit": 0.05}, "dissociation_energy_of_WO2H⁻_into_these_in_ωB97M-V_eV": 7.95}, {"ion pair": "e⁻ + WO2H → W(O)H⁺ + O⁻ + e⁻", "eV": {"ωB97M-V": 13.68, "PBE0-D3(BJ)": 13.73, "r²SCAN-D4": 14.01, "B2GP-PLYP-D3(BJ)": 13.95, "CCSD(T)": 13.79}, "agreement": "They agree on its sign, and span 0.33 eV (2% of ωB97M-V's).", "of_which_eV": {"zero-point": -0.1, "spin–orbit": 0.06}}]}, {"parts": [{"species": "WO2", "name": "tungsten dioxide", "spins": {"WO2": "singlet", "WO2⁺": "doublet", "WO2⁻": "doublet"}, "in_ωB97M-V_eV": {"adiabatic ionisation energy": 8.83, "adiabatic electron affinity": 2.18}}, {"species": "H", "name": "hydrogen atom", "spins": {"H": "doublet", "H⁺": "singlet", "H⁻": "singlet"}, "in_ωB97M-V_eV": {"adiabatic ionisation energy": 13.45, "adiabatic electron affinity": 0.76}}], "thresholds": [{"bond dissociation energy at 0 K": "WO2H → WO2 + H", "eV": {"ωB97M-V": 3.32, "PBE0-D3(BJ)": 3.28, "r²SCAN-D4": 3.34, "B2GP-PLYP-D3(BJ)": 3.28, "CCSD(T)": 3.24}, "agreement": "They agree on its sign, and span 0.10 eV (3% of ωB97M-V's).", "of_which_eV": {"zero-point": -0.19, "spin–orbit": 0.02}}, {"dissociative ionisation": "e⁻ + WO2H → WO2⁺ + H + 2 e⁻", "eV": {"ωB97M-V": 12.15, "PBE0-D3(BJ)": 11.99, "r²SCAN-D4": 12.03, "B2GP-PLYP-D3(BJ)": 11.87, "CCSD(T)": 11.92}, "agreement": "They agree on its sign, and span 0.28 eV (2% of ωB97M-V's).", "of_which_eV": {"zero-point": -0.18, "spin–orbit": 0.03}, "dissociation_energy_of_WO2H⁺_into_these_in_ωB97M-V_eV": 3.06}, {"dissociative ionisation": "e⁻ + WO2H → WO2 + H⁺ + 2 e⁻", "eV": {"ωB97M-V": 16.78, "PBE0-D3(BJ)": 16.91, "r²SCAN-D4": 16.94, "B2GP-PLYP-D3(BJ)": 16.86, "CCSD(T)": 16.84}, "agreement": "They agree on its sign, and span 0.16 eV (1% of ωB97M-V's).", "of_which_eV": {"zero-point": -0.19, "spin–orbit": 0.02}, "dissociation_energy_of_WO2H⁺_into_these_in_ωB97M-V_eV": 7.69}, {"dissociative attachment": "e⁻ + WO2H → WO2⁻ + H", "eV": {"ωB97M-V": 1.14, "PBE0-D3(BJ)": 1.18, "r²SCAN-D4": 1.24, "B2GP-PLYP-D3(BJ)": 1.32, "CCSD(T)": 1.17}, "agreement": "They agree on its sign, and span 0.18 eV (16% of ωB97M-V's).", "of_which_eV": {"zero-point": -0.21, "spin–orbit": -0.19}, "dissociation_energy_of_WO2H⁻_into_these_in_ωB97M-V_eV": 3.34}, {"dissociative attachment": "e⁻ + WO2H → WO2 + H⁻", "eV": {"ωB97M-V": 2.56, "PBE0-D3(BJ)": 2.69, "r²SCAN-D4": 2.66, "B2GP-PLYP-D3(BJ)": 2.77, "CCSD(T)": 2.52}, "agreement": "They agree on its sign, and span 0.25 eV (10% of ωB97M-V's).", "of_which_eV": {"zero-point": -0.19, "spin–orbit": 0.02}, "dissociation_energy_of_WO2H⁻_into_these_in_ωB97M-V_eV": 4.76}, {"ion pair": "e⁻ + WO2H → WO2⁺ + H⁻ + e⁻", "eV": {"ωB97M-V": 11.39, "PBE0-D3(BJ)": 11.41, "r²SCAN-D4": 11.35, "B2GP-PLYP-D3(BJ)": 11.36, "CCSD(T)": 11.2}, "agreement": "They agree on its sign, and span 0.21 eV (2% of ωB97M-V's).", "of_which_eV": {"zero-point": -0.18, "spin–orbit": 0.03}}]}], "notes": ["In ωB97M-V the lowest dissociative ionisation here is e⁻ + WO2H → WO2⁺ + H + 2 e⁻, at 12.15 eV. It's the lowest in the other methods too.", "In ωB97M-V the lowest dissociative attachment here is e⁻ + WO2H → WO2⁻ + H, at 1.14 eV. It's the lowest in the other methods too."]}, "structures": [{"species": "WO2H", "spin": "doublet", "⟨S²⟩_in_ωB97M-V": 0.75, "in_ωB97X-D3(BJ)": {"parts": [{"part": "W", "count": 1, "Hirshfeld_charge_e": 0.75, "Hirshfeld_spin": 0.95}, {"part": "O", "count": 2, "distances_Å": {"W–O": 1.694}, "Hirshfeld_charge_e": -0.33, "Hirshfeld_spin": 0.02}, {"part": "H", "count": 1, "distances_Å": {"W–H": 1.737}, "Hirshfeld_charge_e": -0.09, "Hirshfeld_spin": 0.01}], "angles_degrees": {"H–W–O": [110], "O–W–O": [111]}, "zero_point_energy_eV": 0.346, "harmonic_wavenumbers_cm⁻¹": "331 464 677 1028 1083 1998", "atoms_Å": "W 0.000 0.000 0.000; O 1.678 -0.112 -0.203; O -0.662 1.139 -1.064; H -0.736 -1.552 -0.260"}}, {"species": "WO2H⁺", "spin": "singlet", "spins_relaxed": ["singlet", "triplet"], "starts_relaxed": {"by the learned potential": 24, "by DFT": 9}, "in_ωB97X-D3(BJ)": {"parts": [{"part": "W", "count": 1, "Hirshfeld_charge_e": 1.28}, {"part": "O", "count": 2, "distances_Å": {"W–O": 1.659}, "Hirshfeld_charge_e": -0.15}, {"part": "H", "count": 1, "distances_Å": {"W–H": 1.686}, "Hirshfeld_charge_e": 0.02}], "angles_degrees": {"H–W–O": [96], "O–W–O": [103]}, "zero_point_energy_eV": 0.381, "harmonic_wavenumbers_cm⁻¹": "403 613 745 1089 1156 2141", "atoms_Å": "W 0.000 0.000 0.000; O 1.606 -0.328 -0.256; O -0.462 0.778 -1.391; H -0.575 -1.524 -0.437"}}, {"species": "WO2H⁻", "spin": "singlet", "⟨S²⟩_in_ωB97M-V": 0.55, "spins_relaxed": ["singlet", "triplet"], "electronic_energies_of_other_low_spins_over_this_one_eV": {"triplet": {"ωB97M-V": 0.0, "PBE0-D3(BJ)": -0.04, "r²SCAN-D4": 0.05, "B2GP-PLYP-D3(BJ)": 0.03}}, "starts_relaxed": {"by the learned potential": 40, "by DFT": 16}, "in_ωB97X-D3(BJ)": {"parts": [{"part": "W", "count": 1, "Hirshfeld_charge_e": 0.17, "Hirshfeld_spin": 0.0}, {"part": "O", "count": 2, "distances_Å": {"W–O": 1.74}, "Hirshfeld_charge_e": -0.49, "Hirshfeld_spin": 0.0}, {"part": "H", "count": 1, "distances_Å": {"W–H": 1.8}, "Hirshfeld_charge_e": -0.19, "Hirshfeld_spin": 0.0}], "angles_degrees": {"H–W–O": [120], "O–W–O": [120]}, "zero_point_energy_eV": 0.29, "harmonic_wavenumbers_cm⁻¹": "117 272 617 935 987 1752", "atoms_Å": "W 0.000 0.000 0.000; O 1.701 0.066 0.361; O -0.841 1.428 -0.529; H -0.894 -1.553 0.177"}}], "notes_on_the_results": {"doubts": ["CCSD(T) is unsure, since its triples move it by 0.67 eV for e⁻ + WO2H → W(O)H + O⁺ + 2 e⁻ (and over 0.6 eV for 1 more threshold).", "The methods disagree on the spin of WO2H⁻: the triplet is lower in PBE0-D3(BJ), by up to 0.04 eV. The relaxed WO2H⁻ is taken as the singlet in every method.", "In ωB97M-V, WO2H⁻ is a mixture of spins (⟨S²⟩ is 0.55, against 0.00 for a pure singlet), and no energy is corrected for that.", "In the reference determinant of B2GP-PLYP-D3(BJ), W(O)H⁻ is a mixture of spins (⟨S²⟩ is 2.16, against 2.00 for a pure triplet), which makes B2GP-PLYP-D3(BJ) less sure.", "In ωB97M-V, WO2 is a mixture of spins (⟨S²⟩ is 0.44, against 0.00 for a pure singlet), and no energy is corrected for that.", "In the reference determinant of CCSD(T), WO2⁻ is a mixture of spins (⟨S²⟩ is 1.09, against 0.75 for a pure doublet), which makes CCSD(T) and B2GP-PLYP-D3(BJ) less sure.", "In ωB97M-V, WO2H⁻ at the neutral's structure is a mixture of spins (⟨S²⟩ is 0.50, against 0.00 for a pure singlet), and no energy is corrected for that."]}, "run_times": ["ωB97X-D3(BJ) relaxations of a neutral species, with its vibrations, and its single points in four functionals and with spin–orbit coupling, and its ions at that structure, its Hartree–Fock orbitals and its dipole in small fields, in PySCF, 5 runs (1 to 4 atoms): 6 to 472 s each on 4 vCPUs (AMD EPYC).", "CCSD(T) in a quadruple-zeta basis, in PySCF, 12 runs (3 to 4 atoms): 66 to 585 s each on 8 vCPUs (AMD EPYC, Intel Xeon).", "search over the ions' shapes, conformers and spins, with the learned potential OrbMol-v2, 3 runs (3 to 4 atoms): 17 to 22 s each on 4 vCPUs (AMD EPYC).", "ωB97X-D3(BJ) relaxations of a cation, with its vibrations, and its single points in four functionals and with spin–orbit coupling, in PySCF, 5 runs (1 to 4 atoms): 4 to 263 s each on 4 vCPUs (AMD EPYC).", "ωB97X-D3(BJ) relaxations of an anion, with its vibrations, and its single points in four functionals and with spin–orbit coupling, in PySCF, 5 runs (1 to 4 atoms): 4 to 783 s each on 4 vCPUs (AMD EPYC).", "search over shapes, conformers and spins, with the learned potential OrbMol-v2 (3 atoms): 15 s on 4 vCPUs (AMD EPYC).", "CCSD(T) in a quadruple-zeta basis, in PySCF, 6 runs (1 atoms): 4 to 10 s each on 4 vCPUs (AMD EPYC).", "a repeat of two charges' ωB97M-V single points, for the orbital between them, in PySCF, 2 runs (4 atoms): 40 to 68 s each on 4 vCPUs (AMD EPYC)."]}